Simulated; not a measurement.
{"formula": "K2CuCl3", "space_group": "Pnma", "property": "Bader charges", "method": {"name": "r²SCAN+rVV10, with Bader's analysis of the density", "program": "our DFT code", "known_error": "In our tests on over 100 crystals, our DFT code's and VASP's mean charges of an element differed by 0.01 e in the median, and by about 0.3 e at most, in perchlorates, where our DFT code's match a calculation with all the electrons."}, "notes": ["A Bader charge is not an oxidation state: in a salt it's usually smaller, and in an alloy it also counts how the atoms share the space.", "Our own script averages the atoms' charges, and gives any maximum of the density on a bond between two like atoms of a non-metal or metalloid to those atoms.", "The remaining notes are on the crystal's structure and ground state.", "r²SCAN+rVV10 puts Cu's and Ag's filled d levels too high, so such a compound's gap is typically 1 to 2 eV too narrow, and can close."], "values": {"mean_charges_e": {"K": 0.85, "Cu": 0.6, "Cl": -0.76}, "mean_basin_volumes_Å3": {"K": 20.2, "Cu": 14.9, "Cl": 31.2}}, "structure": {"cell": {"a": 11.866, "b": 4.058, "c": 12.431}, "sites": [["K", "4c", 0.0133, 0.25, 0.1746], ["K", "4c", 0.174, 0.25, 0.5189], ["Cu", "4c", 0.2546, 0.25, 0.8014], ["Cl", "4c", 0.1346, 0.25, 0.9484], ["Cl", "4c", 0.2769, 0.25, 0.2107], ["Cl", "4c", 0.4405, 0.25, 0.8604]], "relaxed_in": "r²SCAN+rVV10", "starting_structure": "a calculated one from the Materials Project"}, "ground_state": {"method": "r²SCAN+rVV10", "program": "our DFT code", "energy_above_hull_meV_per_atom": 0, "magnetic_order": "none"}, "run_times": {"this_property": ["Our DFT code, r²SCAN+rVV10 single point with Bader charges (24 atoms, 84 k-points): 24 s on 16 vCPUs (AMD EPYC)."]}}